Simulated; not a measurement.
{"formula": "Rb2CdO2", "space_group": "Pbcn", "property": "vacancy", "of": {"defect": "O vacancy", "charge": 0}, "method": {"name": "r²SCAN supercell, relaxed in a fixed cell", "program": "dft", "known_error": "In 25 pure metals the vacancy's energy was 0.3 eV from the measured one on average and up to 1.1 eV off, and O's in twelve oxides 0.8 eV and up to 1.9; no alloy or metallic compound was checked, and of magnetic compounds only two oxides, whose O vacancies were 0.3 and 0.9 eV too high."}, "notes": ["It is in a supercell of 80 atoms that repeats every 12.5 Å.", "In the compound the chemical potential of O is at most its element's, and wherever it is lower, the vacancy costs less by as much.", "Only the neutral defect was calculated, though in a crystal with a gap a charged one may cost less.", "The remaining notes are on the crystal's structure and ground state.", "The gap of an oxide of Zn, Cd, In or tetravalent Sn in r²SCAN is often half the real one."], "caution": "The crystal's structure or ground state is in some doubt; see the notes after the results.", "structure": {"cell": {"a": 10.598, "b": 6.373, "c": 6.272}, "sites": [["Rb", "8d", 0.1556, 0.1103, 0.0991], ["Cd", "4c", 0, 0.5356, 0.25], ["O", "8d", 0.0959, 0.3112, 0.4825]], "relaxed_in": "r²SCAN", "starting_structure": "a calculated one from the Materials Project"}, "values": {"formation_energy_with_its_atom_put_in_its_element_eV": 3.45, "the_same_with_no_atom_moved_eV": 3.76, "element_as": "O₂ molecules", "change_of_net_moment_muB": 0.0}, "ground_state": {"method": "r²SCAN", "program": "dft", "energy_above_hull_meV_per_atom": 0, "magnetic_order": "none"}, "notes_on_the_results": {"notes": ["Relaxing moves the nearest atoms: 2 Cd by 0.16 Å inwards.", "The crystal's gap in r²SCAN is 1.83 eV, and the vacancy leaves 2.0 electrons in it, about 1.0 eV above the valence band.", "A learned potential (PET-OMat) gave DFT its first guess, and found no other low minimum by pushing the atoms around this vacancy.", "The remaining notes are on the crystal's structure and ground state.", "Learned potentials relaxed some other structures of this formula and put them higher, and DFT didn't calculate them, so one may still be lower."]}, "run_times": {"this_property": ["The learned potential PET-OMat, relaxations of a supercell with a vacancy (79 atoms, 1 defect position): 46 s on 16 vCPUs (AMD EPYC).", "r²SCAN relaxation in a fixed cell, 2 runs (9 k-points, 5 steps): 52 s (79 atoms) and 64 s (80 atoms) on 16 vCPUs (AMD EPYC).", "r²SCAN single point, 4 runs (79 atoms): from 24 s (9 k-points) to 71 s (9 k-points, spin-polarised) on 16 vCPUs (AMD EPYC), summing to 3.7 min.", "r²SCAN single point, 2 runs (20 atoms): 19 s (36 k-points) and 26 s (64 k-points) on 4 vCPUs (AMD EPYC).", "Together these used 1.8 vCPU-hours.", "Its runs, timed or not, include those on the perfect crystal, but not any shared ones behind its element's energy."]}}